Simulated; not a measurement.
{"formula": "La3YP4", "space_group": "P2/c", "property": "band gap", "method": {"name": "HSE06, without phonons or spin–orbit coupling", "program": "dft", "known_error": "In our tests HSE06 closed several narrow gaps, of up to 0.3 eV, and an optical one of 0.75 eV. A zero can also be false where the real crystal has a lower symmetry."}, "caution": "The crystal's structure or ground state is in some doubt; see the notes after the results.", "structure": {"cell": {"a": 7.296, "b": 8.43, "c": 7.297, "beta": 109.49}, "sites": [["La", "2e", 0, 0.1234, 0.25], ["La", "2e", 0, 0.6272, 0.25], ["La", "2f", 0.5, 0.373, 0.25], ["Y", "2f", 0.5, 0.8769, 0.25], ["P", "4g", 0.2538, 0.3697, 0.5055], ["P", "4g", 0.2601, 0.1197, 0.9992]], "relaxed_in": "r²SCAN+rVV10", "starting_structure": "a calculated one from the Alexandria database"}, "values": {"band_gap_eV": 0.0}, "ground_state": {"method": "r²SCAN+rVV10", "program": "dft", "energy_above_hull_meV_per_atom": 19, "band_gap_eV": 0.0, "magnetic_order": "none"}, "notes_on_the_results": {"notes": ["The bands touch, cross or nearly do, so any gap is under 0.05 eV.", "The band edges aren't followed once the gap has closed, so how far the bands overlap or have crossed is unknown.", "The remaining notes are on the crystal's structure and ground state.", "The ground state's bands, in r²SCAN+rVV10, touch or overlap only slightly, and that functional can close a real gap."]}, "run_times": {"this_property": ["HSE06 single point with band energies (16 atoms, 40 k-points, bands at 3 k-points): 23 s on 32 vCPUs (AMD EPYC)."]}}